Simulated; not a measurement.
{"formula": "Y2PtAu", "space_group": "P2_1/m", "property": "electric field gradients and quadrupole couplings", "method": {"name": "r²SCAN", "program": "dft", "known_error": "These runs use's own PAW data, which differ from the ground state's."}, "notes": ["The gradients are for atoms at rest. Vzz is the tensor's principal value of largest size. A coupling is the size of eQVzz/h, for the isotope's tabulated quadrupole moment Q (Stone, IAEA, INDC(NDS)-0833, 2021). A site's number counts its element's sites in the structure's order.", "Spin–orbit coupling is left out, which can move the gradients at and beside Pt and Au. In our tests it moved some heavy elements' by next to nothing, and Bi's in Bi₂Se₃ by over half.", "We haven't compared a gradient at Pt with measurement, so the known error doesn't cover it."], "caution": "Some of these results are doubtful; see the notes after them.", "values": {"sites": {"Y1": {"Vzz_1e21_V_per_m2": -0.82, "asymmetry": 0.69}, "Y2": {"Vzz_1e21_V_per_m2": -1.22, "asymmetry": 0.97}, "Pt": {"Vzz_1e21_V_per_m2": -13.5, "asymmetry": 0.96}, "Au": {"Vzz_1e21_V_per_m2": 16.3, "asymmetry": 0.82, "Vzz_axis": "along c", "isotope": "197Au", "quadrupole_coupling_size_MHz": 215, "highest_NQR_line_MHz": 119}}}, "structure": {"cell": {"a": 5.683, "b": 4.557, "c": 7.541, "beta": 109.91}, "sites": [["Y", "2e", 0.2174, 0.25, 0.4346], ["Y", "2e", 0.2317, 0.25, 0.9269], ["Pt", "2e", 0.671, 0.25, 0.2927], ["Au", "2e", 0.679, 0.25, 0.7928]], "relaxed_in": "r²SCAN", "starting_structure": "a calculated one from the Alexandria database"}, "ground_state": {"method": "r²SCAN", "program": "dft", "energy_above_hull_meV_per_atom": 0, "magnetic_order": "none"}, "notes_on_the_results": {"notes": ["By Löwdin's projections in the DFT code, Au's d orbitals hold 9.58 electrons, and dxy + dx²−y² − (dxz + dyz)/2 − dz² is −0.02, with z along the axis of Vzz. These counts move charge from anions to cations, so they compare only between sites with like neighbours, and to about 0.03 electron. A positive imbalance makes Vzz more positive, but uneven p orbitals, which aren't counted, often outweigh it.", "The gradient at Pt is what is left of large parts that cancel.", "The gradient at Au is less sure than the known error says. Those of linear gold(I) were 11 to 38% too small, and those of square-planar gold(III) up to 1.9 mm/s off, most of all where the measured one is near zero.", "At Y1, Y2 and Pt, a coarser mesh of k-points may change the gradient by up to a quarter, or by 0.04 × 10²¹ V/m² where it is small.", "Where the asymmetry is near 1, Vzz's sign and axis say little.", "The remaining notes are on the crystal's structure and ground state.", "Learned potentials relaxed some other structures of this formula and put them higher, and DFT didn't calculate them, so one may still be lower."]}, "run_times": {"this_property": ["r²SCAN single point with electric field gradients (8 atoms, 2,112 k-points): 2.7 min on 16 vCPUs (Intel Xeon).", "r²SCAN single point with electric field gradients on a coarser k-mesh as a check (8 atoms, 1,080 k-points): 2.7 min on 4 vCPUs (Intel Xeon).", "r²SCAN single point (8 atoms, 490 k-points): 13 s on 16 vCPUs (AMD EPYC).", "Together these used 57 vCPU-minutes."]}}